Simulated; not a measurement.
{"property": "capture of carriers at a defect's level", "host": "Hf₀.₅Zr₀.₅O₂ in hafnia's polar orthorhombic form, with Hf and Zr in alternate (001) planes", "formula": "HfZrO4", "space_group": "Pc", "defect": "Al on a site of Hf next to an interstitial H", "symbol": "Al_Hf–H_i", "level": "(+1/0)", "series": ["Capture at the levels of Al_Hf–H_i in Hf₀.₅Zr₀.₅O₂ in hafnia's polar orthorhombic form, with Hf and Zr in alternate (001) planes", "Capture at the (+1/0) level of Al_Hf in Hf₀.₅Zr₀.₅O₂ in hafnia's polar orthorhombic form, with Hf and Zr in alternate (001) planes, alone and with a neighbouring defect", "Capture at the (+1/0) level of H_i in Hf₀.₅Zr₀.₅O₂ in hafnia's polar orthorhombic form, with Hf and Zr in alternate (001) planes, alone and with a neighbouring defect"], "method": "Every value is calculated by DFT, and not measured, in our plane-wave PAW DFT code. Each is under its method's name: the screened hybrid HSE06; DD-r²SCAN, which is r²SCAN with a share of 1/ε∞ = 0.205 of unscreened exact exchange; the middle-range hybrid HISS; or plain r²SCAN, whose gap is too narrow. The cell has 144 sites, on r²SCAN's lattice, with one mean-value k-point and smooth cutoffs centred on 510 eV (HSE06 and HISS) and 540 eV (DD-r²SCAN and r²SCAN). Each charge's start came from a search of many sites, shapes and spins in r²SCAN and HSE06, on an earlier build. HSE06 relaxed those starts. To find two states that a downhill path joins, one charge's structure is then given the other charge and relaxed. Each method relaxed both states at those spins, and followed each along the line through the minima, with closed shells kept unpolarised. Lower electronic states were searched for at both minima's structures, and not at the other points. The points take a looser SCF tolerance than the default, which moved a test's energy by under 0.2 meV. Where the carrier leaves its orbital on the defect, the difference of the two curves is extended as a straight line. Levels have Kumagai and Oba's correction (Phys. Rev. B 89, 195205), and count from that method's own band edges. The ions beyond the cell are added, as a second vibration that a point charge displaces, to the relaxation energies, Huang–Rhys factors, light, barriers and cross-sections. Cross-sections follow Alkauskas, Yan and Van de Walle (Phys. Rev. B 90, 075202), on each method's anharmonic curves. All take HSE06's electron–phonon coupling with the bands within 26 meV of the edge, uncorrected for the cell's charge, and a point charge's Sommerfeld factor at HSE06's harmonic mean mass. That analysis is by our own code. There is no spin–orbit coupling, dispersion term, vibrational entropy or narrowing of the gap by vibrations.", "lab_check": {"result": "This kind missed most of the marks that were set before it was compared with measurements. Only its levels passed. The figures are HSE06's, mostly for Si, Ge and GaN, and no gate oxide or silicon nitride was checked.", "levels": "Passed in HSE06 and DD-r²SCAN, and missed in the other two. 55 of 57 were found, and missed by 0.13 eV on average (10% of the gap), and by up to 0.67. DD-r²SCAN's missed by 0.13, HISS's by 0.18 and r²SCAN's by 0.28. Differences within a host missed by 0.14 eV, which is 90% of their mean size, though those over 0.2 eV had the right sign in 93% of pairs. The only three in oxides (Ga₂O₃ and ZnO) were all about 0.4 eV too shallow (34 to 71% of their depth). HSE06's gaps of GaN and AlN are 8% too narrow, and the other hybrids' 5 to 16% too wide. Oxides' gaps may be further off.", "relaxation_energies": "Missed. 20 were too large by 0.17 eV on average (53% of the measured mean), as an offset and not a factor, and the other hybrids' were larger still. In GaN about 0.07 eV of that comes from how the measured ones are defined. Changes within a host were good to 28%, and those over 0.1 eV had the right sign in 96% of pairs. Ten phonon energies were 37% too low, largely as they leave out the ions beyond the cell.", "light": "Missed. All 16 energies were too low, by 0.45 eV on average (17%; DD-r²SCAN's missed by 12% and HISS's by 11%) and by up to 1.3 in ZnO, though changes over 0.2 eV within a host all had the right sign. Ten widths in GaN were within 11% on average, but their order was unreliable.", "cross_sections": "Missed badly. 30 of 44 got a value. The 16 that release under three times their relaxation energy were off by a median factor of 10, and by up to 10⁵. The other 14 were off by a median factor of about 6,000, and by up to 10¹⁰ or more, nearly all too low, as were all 7 at attractive centres.", "barriers": "Missed. The cross-sections' own had a value for only 11, which missed by 0.02 eV on average, or as much as their size. Of the 16 classical barriers on the curves, 8 were under 0.1 eV, and the rest were 0.12 to 2.3 eV. So a high barrier or a small cross-section here doesn't show that the real capture is slow."}, "known_error": "A random sample, of 69 levels of 25 defects, was repeated in HSE06 in a cell about twice as large, at one k-point. In gaps over 2 eV the levels moved by 0.3% of the gap on average, the relaxation energies by 1.5% of their mean and the barriers by 5% of theirs. In narrower gaps those were 1.3%, 7% and 27%, the last mostly in a few cases. Cross-sections typically moved under twofold, but at worst by over 10⁵ (in Ge). By the later, fuller set of those repeats, about one in nine distances between the minima, and one in seven Huang–Rhys factors, moved by 10% or more. Searching 26 crossings in all coordinates changed their barriers by about 20% of their mean, and lowered 5 by over 0.1 eV. In a small cell, VASP's HSE06 repeated 172 sums of the two relaxation energies to 0.3% of their mean in the wider gaps, and to 0.5% in the narrower. In one more it ended in another electronic state, and was 55% higher. A barrier that rests on an extended curve is rough. Searching 61 defects again, with three times the random moves, found a lower state at 7 of their 183 stable charges (4%).", "definitions": "Q is the mass-weighted distance along the straight line from the higher charge's minimum (x = 0) to the lower's (x = 1). A charge's relaxation energy is its energy at the other's structure above its own minimum. Its phonon energy is from the cell's curvature along Q about that minimum, and its Huang–Rhys factor counts the phonons in its relaxation. A barrier on the curves is the least classical energy at which the two states meet, with the carrier at its band's edge. Tunnelling or a crossing off the line can make a real activation energy far lower, and a repulsive centre's field adds to it. Marcus's is (released − λ)²/4λ, for the mean relaxation energy λ, where the two are within twofold. A capture is inverted if it releases more than the final charge's relaxation energy. Light's energies are vertical ones, between the level and that band's edge. They're given where they lie in the gap and both charges keep the carrier on the defect, and don't show that it glows. A width is at half height, for a Gaussian. It takes one vibration along the line for all those in the cell, and so is narrower than they would give wherever soft and stiff ones both take part. A cross-section is for direct capture by many phonons alone, into one final structure, and is the coefficient over √(3kT/m), with the density-of-states mass. It leaves out capture through excited or hydrogen-like states, other vibrations, Auger capture and light, so a real one can be far larger. The carrier is taken to be in its band, though many oxides trap holes by themselves. A host's atom between the sites, with an empty site beside it, has sometimes just swung aside by about 1 Å, with its bonds whole. A small v is a vacancy.", "notes_with_values_in_HSE06_unless_they_name_another_method": ["In this host HSE06 traps a hole with no defect, about 0.35 eV from its band's edge. So a defect binds one only by as much as its level is deeper than that.", "Some of these results are doubtful; see the notes after them."], "band_gap_eV": {"HSE06": 5.62, "DD-r²SCAN": 6.33, "HISS": 6.49, "r²SCAN": 4.47}, "level_above_valence_band_eV": {"HSE06": 0.53, "DD-r²SCAN": 0.94, "HISS": 1.06, "r²SCAN": -0.1}, "distance_between_the_minima_u½Å": {"HSE06": 3.09, "DD-r²SCAN": 3.17, "HISS": 3.24, "r²SCAN": 2.9}, "longest_move_of_an_atom_Å": {"HSE06": 0.33, "DD-r²SCAN": 0.34, "HISS": 0.3, "r²SCAN": 0.29}, "part_of_each_relaxation_energy_from_ions_beyond_the_cell_eV": 0.29, "states": [{"charge": 1, "net_spin_μB": 1, "structure_in_HSE06": "One Al lies 0.44 Å from a 7-fold site of Hf, with 6 O at 1.86 to 2.14 Å and 1 H at 2.12 Å. One H lies between the sites, with 1 O at 0.98 Å. Those two atoms are 2.12 Å apart.", "relaxation_is_a_rough_one_from_an_extended_curve_in": "HSE06, DD-r²SCAN, HISS and r²SCAN", "relaxation_energy_eV": {"HSE06": 1.24, "DD-r²SCAN": 1.28, "HISS": 1.49, "r²SCAN": 0.95}, "phonon_energy_meV": {"HSE06": 29, "DD-r²SCAN": 30, "HISS": 31, "r²SCAN": 22}, "Huang_Rhys_factor": {"HSE06": 36.0, "DD-r²SCAN": 36.0, "HISS": 42.0, "r²SCAN": 34.0}}, {"charge": 0, "net_spin_μB": 0, "structure_in_HSE06": "One Al lies 0.42 Å from a 7-fold site of Hf, with 6 O at 1.88 to 2.04 Å and 1 H at 2.20 Å. One H lies between the sites, with 1 O at 0.97 Å. Those two atoms are 2.20 Å apart.", "relaxation_energy_eV": {"HSE06": 1.42, "DD-r²SCAN": 1.49, "HISS": 1.58, "r²SCAN": 1.26}, "phonon_energy_meV": {"HSE06": 33, "DD-r²SCAN": 33, "HISS": 34, "r²SCAN": 34}, "Huang_Rhys_factor": {"HSE06": 38.0, "DD-r²SCAN": 40.0, "HISS": 42.0, "r²SCAN": 32.0}}], "electron_capture": {"reaction": "Al_Hf–H_i(+1) + e⁻ → Al_Hf–H_i(0)", "centre": "attractive", "energy_released_eV": {"HSE06": 5.09, "DD-r²SCAN": 5.39, "HISS": 5.43, "r²SCAN": 4.56}, "barrier_on_the_curves_eV": {"HSE06": "over 2.5", "DD-r²SCAN": "over 2.5", "HISS": "over 2.5"}, "Marcus's_barrier_eV": {"HSE06": "over 2.5", "DD-r²SCAN": "over 2.5", "HISS": 2.47, "r²SCAN": "over 2.5"}, "emitted_light_eV": {"HSE06": 3.67, "DD-r²SCAN": 3.9, "HISS": 3.85, "r²SCAN": 3.3}, "its_width_at_0_K_eV": {"HSE06": 0.57, "DD-r²SCAN": 0.58, "HISS": 0.59, "r²SCAN": 0.59}, "doubts_on_the_cross_section": "In HSE06 the capture releases over three times its relaxation energy, where one vibration gives far too little, and other routes usually take over. An attractive centre often captures much faster through its hydrogen-like states.", "direct_multiphonon_cross_section_at_300_K_cm²": {"HSE06": "under 1e-24", "DD-r²SCAN": "under 1e-24", "HISS": "under 1e-24", "r²SCAN": "under 1e-24"}, "in_HSE06": {"coupling_eV_per_u½Å": 0.0079, "coupling_taken_at": "Al_Hf–H_i(+1)", "Sommerfeld_factor_at_300_K": 9.2}}, "hole_capture": {"reaction": "Al_Hf–H_i(0) + h⁺ → Al_Hf–H_i(+1)", "centre": "neutral", "energy_released_eV": {"HSE06": 0.53, "DD-r²SCAN": 0.94, "HISS": 1.06, "r²SCAN": -0.1}, "barrier_rests_on_an_extended_curve_in": "HSE06, DD-r²SCAN, HISS and r²SCAN", "barrier_on_the_curves_eV": {"DD-r²SCAN": 0.03, "HISS": 0.03}, "Marcus's_barrier_eV": {"HSE06": 0.12, "DD-r²SCAN": 0.04, "HISS": 0.04, "r²SCAN": 0.33}, "absorbed_light_that_frees_the_carrier_eV": {"HSE06": 1.95, "DD-r²SCAN": 2.43, "HISS": 2.64, "r²SCAN": 1.17}, "direct_multiphonon_cross_section_at_300_K_cm²": {"HSE06": 3.3e-16, "DD-r²SCAN": 8.5e-15, "HISS": 6.2e-15, "r²SCAN": 1.1e-19}, "its_range_among_the_hybrids_in_decades": 1.4, "in_HSE06": {"coupling_eV_per_u½Å": 0.027, "coupling_taken_at": "Al_Hf–H_i(+1)", "Sommerfeld_factor_at_300_K": 1.0, "coefficient_at_300_K_cm³_per_s": 2.5e-09, "cross_section_cm²": {"150 K": 9.6e-17, "450 K": 6.4e-16}, "its_activation_energy_near_300_K_eV": 0.05}}, "agreement_between_methods": {"the_level_lies": {"in the gap's lower half": "HSE06, DD-r²SCAN and HISS", "outside the gap": "r²SCAN"}, "the_lower_barrier_on_the_curves_is": {"the hole's": "HSE06, DD-r²SCAN, HISS and r²SCAN"}, "the_electron's_capture_is": {"inverted": "HSE06, DD-r²SCAN, HISS and r²SCAN"}, "the_hole's_capture_is": {"not inverted": "HSE06, DD-r²SCAN, HISS and r²SCAN"}, "range_of_λ_among_the_hybrids_as_percent_of_its_mean": 14}, "atoms_in_HSE06": {"orbital_that_takes_the_carrier": "By Löwdin's projections at x = 0.5 and one k-point, which can make like atoms differ, it has 64% on O7 (mostly p), 10% on O10 (mostly p) and 6% on O1 (mostly p), and 5% on the half of the atoms that is furthest from the defect.", "bonds_and_near_distances_that_change_most_Å_from_+1_to_0": ["O7–Al1 2.140 → 1.932", "O1–Hf1 2.588 → 2.427", "Zr2–O7 2.280 → 2.140", "O5–Al1 1.898 → 2.035", "O11–Zr2 2.230 → 2.362", "O12–Hf2 2.123 → 2.238"], "columns": "atom | place at x = 0, in Å from the defect's middle | move to x = 1, in Å | moments at x = 0 and 1, in μB | Bader charges likewise", "nearest_atoms": ["H1 | -0.73 -0.32 -0.70 | -0.24 -0.08 0.21 | 0.00 0.00 | 0.59 0.59", "Al1 | 0.73 0.32 0.70 | 0.09 -0.11 -0.09 | 0.01 0.00 | 2.58 2.59", "O1 | -0.20 -1.04 -0.32 | -0.15 -0.06 0.04 | 0.06 0.00 | -1.39 -1.42", "O2 | -1.27 1.31 -1.05 | -0.02 0.02 -0.01 | 0.00 0.00 | -1.35 -1.34", "O3 | 1.05 -0.78 2.17 | 0.00 -0.01 0.01 | 0.00 0.00 | -1.46 -1.46", "O4 | 1.81 1.52 1.65 | 0.00 -0.02 -0.01 | 0.00 0.00 | -1.47 -1.46", "O5 | -0.74 1.20 1.50 | 0.00 -0.03 -0.02 | 0.00 0.00 | -1.48 -1.45", "O6 | 1.43 1.46 -0.82 | -0.01 0.03 0.00 | 0.00 0.00 | -1.46 -1.46", "O7 | 2.27 -0.80 -0.28 | -0.03 0.04 0.01 | 0.76 0.00 | -0.89 -1.45", "O8 | -2.99 -0.80 -0.40 | -0.01 0.00 0.00 | 0.00 0.00 | -1.38 -1.39", "Zr1 | -2.55 0.25 -2.25 | 0.01 0.01 -0.01 | 0.00 0.00 | 2.72 2.72", "Hf1 | -2.22 -2.47 0.43 | 0.01 -0.01 0.00 | 0.00 0.00 | 2.77 2.77", "Zr2 | 2.78 0.27 -2.23 | -0.04 -0.06 0.12 | 0.00 0.00 | 2.74 2.74", "Hf2 | 3.18 -2.61 0.39 | -0.05 0.14 -0.03 | 0.00 0.00 | 2.77 2.78", "O10 | 4.79 -1.44 -0.38 | 0.08 -0.01 0.00 | 0.07 0.00 | -1.35 -1.38", "O11 | 4.37 1.23 -3.46 | 0.02 0.00 0.00 | 0.00 0.00 | -1.38 -1.38", "O12 | 4.40 -3.86 1.60 | -0.01 0.02 -0.01 | 0.00 0.00 | -1.38 -1.39"]}, "curves_in_HSE06": {"columns": "x | Q in u½Å | the cell's energy in eV above its own minimum, of Al_Hf–H_i(+1) | of Al_Hf–H_i(0). Brackets mark a point that the curve leaves out, as one charge's electrons are changing their state there or before it, and a dash one that wasn't obtained.", "points": ["-1.55 | -4.77 | 2.612 | 6.914", "-1.15 | -3.55 | 1.410 | 4.968", "-0.77 | -2.36 | 0.609 | 3.388", "-0.38 | -1.18 | 0.149 | 2.120", "0.00 | 0.00 | 0.000 | 1.136", "0.25 | 0.77 | 0.060 | 0.652", "0.50 | 1.54 | 0.232 | 0.297", "0.75 | 2.31 | (0.483) | 0.076", "1.00 | 3.09 | (0.621) | 0.000", "1.34 | 4.14 | (0.754) | 0.153", "1.67 | 5.16 | (1.193) | 0.618", "1.99 | 6.15 | (1.969) | 1.420", "2.32 | 7.15 | (3.146) | 2.625"]}, "host_crystal": {"primitive_cell_Å": ["0.0000 5.0511 0.0000", "-0.0077 0.0000 5.0781", "5.2654 0.0000 -0.0080"], "supercell_matrix": [[-2, 1, -1], [1, -2, -1], [-1, -2, 1]], "nearest_image_Å": 12.5, "means_over_directions_in_r²SCAN": {"optical_permittivity": 4.88, "static_permittivity": 23.6, "mean_longitudinal_optical_phonon_meV": 83}, "masses_of_one_band_and_valley_in_HSE06": {"electron": {"density_of_states": 1.8, "harmonic_mean": 1.8}, "hole": {"density_of_states": 2.5, "harmonic_mean": 1.7}}}, "notes_on_the_results": {"notes_with_values_in_HSE06_unless_they_name_another_method": ["The search for starts, in HSE06 or r²SCAN, met a state well under its own lowest Al_Hf–H_i(+1), at this charge or another, in which the host had rearranged further or another defect had formed. That state wasn't taken as a start.", "In r²SCAN the level lies outside the gap, so one of the two charges would give up its carrier to a band.", "With no defect, this host traps two holes in HSE06 as an O–O bond, and this level is little deeper than that, if at all. "]}, "run_times": ["HSE06 relaxation and search for lower electronic states in our DFT code, 3 runs (145 atoms): 27 to 34 s each on one H100.", "HSE06 in our DFT code: both charges' relaxations, the points of both curves, and the searches for lower electronic states (145 atoms): 236 s on one H100.", "HSE06 relaxation of the perfect supercell, and band edges in the primitive cell, in our DFT code (144 atoms): 24 s on one H200.", "HSE06 electron–phonon couplings with the band edges in our DFT code (145 atoms): 113 s on one H100.", "DD-r²SCAN in our DFT code: both charges' relaxations, the points of both curves, and the searches for lower electronic states (145 atoms): 339 s on one H100.", "DD-r²SCAN relaxation of the perfect supercell, and band edges in the primitive cell, in our DFT code (144 atoms): 24 s on one H200.", "HISS in our DFT code: both charges' relaxations, the points of both curves, and the searches for lower electronic states (145 atoms): 399 s on one H100.", "HISS relaxation of the perfect supercell, and band edges in the primitive cell, in our DFT code (144 atoms): 34 s on one H200.", "r²SCAN in our DFT code: both charges' relaxations, the points of both curves, and the searches for lower electronic states (145 atoms): 1,418 s on 32 vCPUs (AMD EPYC 9755).", "r²SCAN relaxation of the perfect supercell, and band edges in the primitive cell, in our DFT code (144 atoms): 17 s on 32 vCPUs (AMD EPYC)."]}